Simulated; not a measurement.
{"formula": "BaRuO3", "space_group": "R-3m", "property": "the optical frequencies, with the atoms that move in each", "method": {"name": "lattice dynamics at Γ, starting from the crystal as relaxed in LDA", "program": "our DFT code", "run_in": "LDA", "as_run": ["Our DFT code calculated the vibrations at Γ by perturbation theory in LDA, for the relaxed crystal."], "in_general": "The harmonic frequencies at the zone centre of the primitive cell are calculated in the ground state's own method and magnetic order, for a metal or an insulator. They leave out the longitudinal shift, anharmonicity and the rest of the zone, so they can't show that a crystal is stable. Against 15 or more crystals' measurements, r²SCAN's and HSE06's highest frequency was typically 2 or 3% off, more if soft. Our DFT code gives the force constants, or VASP the forces on displaced atoms, from which our own scripts take them. The scripts impose the crystal's symmetry and the acoustic sum rule, and find the modes."}, "notes": ["Our DFT code calculated the vibrations at Γ by perturbation theory in LDA, for the relaxed crystal."], "structure": {"cell": {"a": 5.63, "c": 21.304}, "sites": [["Ba", "3a", 0, 0, 0], ["Ba", "6c", 0, 0, 0.2177], ["Ru", "3b", 0, 0, 0.5], ["Ru", "6c", 0, 0, 0.3827], ["O", "9e", 0.5, 0, 0], ["O", "18h", 0.1574, 0.8426, 0.5588]], "relaxed_in": "LDA", "starting_structure": "a calculated one from the Materials Project"}, "values": {"lowest_optical_vibration_at_Γ_in_cm⁻¹": 51, "highest_vibration_at_Γ_without_the_longitudinal_shift_in_cm⁻¹": 716}, "notes_on_the_results": {"notes": ["Optical vibrations at Γ in cm⁻¹, each with the element that has the largest share of its kinetic energy: 51 (×2, 58% O), 65 (60% Ba), 81 (91% Ba), 82 (99% Ba), 103 (×2, 96% Ba), 117 (×2, 74% Ba), 128 (×2, 57% Ba), 189 (100% O), 193 (100% O), 199 (×2, 56% Ru), 232 (×2, 53% Ru), 238 (74% Ru), 302 (79% Ru), 302 (×2, 76% O), 304 (×2, 95% O), 310 (87% O), 326 (100% O), 355 (×2, 87% O), 436 (×2, 91% O), 454 (×2, 92% O), 464 (77% O), 497 (82% O), 549 (×2, 91% O), 558 (×2, 78% O), 609 (80% O), 654 (98% O), 710 (95% O), 716 (×2, 95% O).", "Each element's frequency in cm⁻¹, if one of its atoms moved in every primitive cell, all in step, with the other atoms held, as a root mean square over sites and directions: Ba 95, Ru 305 and O 440. The root mean square of all the frequencies at Γ, with the three acoustic ones as zero, is 369 cm⁻¹."]}, "run_times": {"this_calculation": ["Our DFT code, LDA DFPT Γ-point phonons with their ground state (15 atoms, 500 k-points): 4.7 min on 16 vCPUs (AMD EPYC)."]}}